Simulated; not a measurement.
{"formula": "CaIrSn2", "space_group": "Cmcm", "property": "electron–phonon coupling and superconductivity", "method": {"name": "Harmonic phonons and their coupling to the electrons by linear response in PBEsol, with spin–orbit coupling, and then the isotropic Eliashberg equations, with an assumed μ* of 0.13, the conventional value (arXiv:cond-mat/9604124), which we take at the phonons' root mean square energy", "program": "dft", "known_error": "In our tests on 11 heavy superconductors it gave 0.4 to 3.4 times the measured transition temperatures, and typically 0.8 times."}, "notes": ["The mesh of phonons stands for a supercell 13 Å wide. The electrons' smearing of 0.4 eV, with which the phonons were calculated, can hide a weak charge-density wave. For the sums over the Fermi surface, the phonons and their coupling were interpolated onto a much denser mesh.", "With an eighth of the points on the mesh for the Fermi surface, λ comes out within 1%. The full mesh's density of states is within 3% of the converged one. The phonons' own mesh wasn't refined. At q = (0, 0, 0.5), q = (0, 1, 0.5) and q = (0.5, 0.5, 0) in the reciprocal axes of the cell that is given, where a distortion would double the primitive cell, the phonons are merely interpolated, so an instability there could be missed.", "A transition temperature of zero means that none was found down to 0.1 K.", "It's in PBEsol since we don't run r²SCAN's linear response with spin–orbit coupling."], "caution": "Some of these results are doubtful; see the notes after them.", "values": {"electron_phonon_coupling_lambda": 0.32, "lambda_by_the_element_that_moves": {"Ca": 0.06, "Ir": 0.1, "Sn": 0.16}, "three_lowest_branches_share_of_lambda_percent": 24, "most_strongly_coupled_share_of_the_zone_that_gives_half_of_lambda_percent": 43, "superconducting_temperature_K": 0.0, "superconducting_temperature_at_other_mu_star_K": {"0.10": 0.1, "0.16": 0}, "superconducting_temperature_anisotropic_K": 0.0, "sommerfeld_coefficient_with_phonon_enhancement_mJ_per_K2_per_mol_of_formula_units": 5.0, "states_of_both_spins_at_fermi_level_per_eV_per_atom": 0.4, "plasma_energy_eV": 3.6, "root_mean_square_fermi_speed_1e6_m_per_s": 0.52, "coupling_weighted_logarithmic_mean_phonon_energy_meV": 13, "coupling_weighted_root_mean_square_phonon_energy_meV": 15, "lambda_times_mean_square_phonon_energy_meV2": 73, "phonon_energy_below_which_half_of_lambda_lies_meV": 14, "highest_phonon_energy_meV": 26}, "structure": {"cell": {"a": 4.328, "b": 10.851, "c": 7.579}, "sites": [["Ca", "4c", 0, 0.0676, 0.25], ["Ir", "4c", 0, 0.7884, 0.25], ["Sn", "8f", 0, 0.3549, 0.0469]], "relaxed_in": "r²SCAN", "starting_structure": "a calculated one from the Materials Project"}, "ground_state": {"method": "r²SCAN", "program": "dft", "energy_above_hull_meV_per_atom": 0, "magnetic_order": "none"}, "notes_on_the_results": {"notes": ["The values aren't for the structure given, but for the one to which it relaxes again in PBEsol without spin–orbit coupling, where its volume is 2.1% smaller.", "The density of states is averaged over much less than 0.1 eV, and a mean over that range differs from it."]}, "run_times": {"this_property": ["PBEsol single point, 2 runs (8 atoms): 7 s (72 k-points) and 15 s (540 k-points) on 4 vCPUs (AMD EPYC).", "PBEsol relaxation (8 atoms, 240 k-points, 8 steps): 23 s on 4 vCPUs (AMD EPYC).", "PBEsol+SOC DFPT electron–phonon coupling with its ground state, Boltzmann resistivity and Eliashberg equations (8 atoms, 324 k-points, 12-point q-mesh, 6,144-point fine k- and q-mesh): 3.5 h on 60 vCPUs (Intel Xeon).", "Together these used 211 vCPU-hours."]}}